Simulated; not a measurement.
{"formula": "Ba2V2Te2O11", "space_group": "P2_1/m", "property": "large polarons", "method": {"name": "r²SCAN, by Fröhlich's model and Feynman's solution of it, from the band masses, the Born charges and the vibrations at Γ", "program": "dft", "known_error": "In our tests on six simple semiconductors and halides, the electrons' coupling lay within 20% of the value that follows from measurements in five (listed by Devreese, arXiv:cond-mat/0004497) and was half of it in CuCl (whose measured phonon we took from memory), and holes, edges of d or f bands and compounds of Pb, Bi or Po weren't tested."}, "notes": ["Spin–orbit coupling is left out. Where an edge is made of the levels of Te, other than s levels, it can change that carrier's mass severalfold, and the other values change with the mass.", "Masses are in electron masses, at the polar phonons' energy from each band edge, and α is the Fröhlich coupling. The model leaves out short-range forces, which can trap a carrier whatever its α.", "Here k is in the reciprocal vectors of the cell that is given.", "The remaining notes are on the crystal's structure and ground state.", "In our tests on thirteen oxides of pentavalent V, the gap in r²SCAN was from 13% narrower than the measured one to 30% wider, and more often wider."], "structure": {"cell": {"a": 7.525, "b": 7.684, "c": 9.629, "beta": 93.81}, "sites": [["Ba", "2e", 0.1313, 0.25, 0.3556], ["Ba", "2e", 0.8662, 0.25, 0.9275], ["V", "2e", 0.3887, 0.25, 0.0754], ["V", "2e", 0.6854, 0.25, 0.5131], ["Te", "4f", 0.289, 0.0359, 0.7382], ["O", "2e", 0.1959, 0.25, 0.6464], ["O", "2e", 0.3385, 0.25, 0.8896], ["O", "2e", 0.4846, 0.25, 0.4346], ["O", "2e", 0.6145, 0.25, 0.1175], ["O", "2e", 0.6787, 0.25, 0.6832], ["O", "4f", 0.082, 0.5195, 0.8195], ["O", "4f", 0.1949, 0.5676, 0.5507], ["O", "4f", 0.2957, 0.0751, 0.1422]], "relaxed_in": "r²SCAN", "starting_structure": "a measured one from the Crystallography Open Database"}, "values": {"electron_frohlich_coupling": 11.8, "electron_polaron_binding_meV": null, "electron_polaron_mass_m_e": null, "hole_frohlich_coupling": 9.2, "hole_polaron_binding_meV": null, "hole_polaron_mass_m_e": null, "mean_longitudinal_polar_phonon_meV": 42}, "ground_state": {"method": "r²SCAN", "program": "dft", "energy_above_hull_meV_per_atom": 2, "magnetic_order": "none"}, "notes_on_the_results": {"notes": ["ε∞ is 3.74 and ε₀ is 16.2, and 1/ε∞ − 1/ε₀, as a mean over directions, is 0.200. The longitudinal polar modes that screen most lie between 17 and 114 meV. One mean stands for them only roughly.", "Electrons, at the zone-boundary point k = (0.5, 0, −0.5): the conductivity mass is 11, and α uses ⟨√m⟩² = 9.4. Summed over the polar modes, α is 11.75, and with a mean phonon of 42 meV the length √(ħ/2mω) is 3.1 Å. The polaron is bound by 732 meV, and its mass is 3400. With the band's anisotropy, the coupling adds to the polaron's mass, to first order, as α = 13.21 would in a round band. By direction and band, the masses run from about 5.7 to 22 or more, so one mass stands for them only roughly. The polaron's binding and mass count as no value, since so strongly coupled a carrier may well trap itself and hop, which a large polaron's model doesn't describe.", "Holes, at the zone-boundary point k = (0.5, 0, 0): the conductivity mass is 5.5, and α uses ⟨√m⟩² = 5.8. Summed over the polar modes, α is 9.20, and with a mean phonon of 42 meV the length √(ħ/2mω) is 3.9 Å. The polaron is bound by 499 meV, and its mass is 560. With the band's anisotropy, the coupling adds to the polaron's mass, to first order, as α = 11.44 would in a round band. By direction and band, the masses run from about 3.3 to 22 or more, so one mass stands for them only roughly. The polaron's binding and mass count as no value, since so strongly coupled a carrier may well trap itself and hop, which a large polaron's model doesn't describe. At the zone-boundary point k = (0.5, 0, −0.5) the valence bands are within 0.03 eV of this edge, which a parabola with that conductivity mass wouldn't be, so the holes' values are rough.", "Each band within 0.12 eV of an edge is calculated out to 0.4 Å⁻¹ from it, and interpolated smoothly between the calculated directions. The conductivity mass is from the carriers' mean squared speed in those bands, by Boltzmann's weights. Their kT is set to two fifths of the phonons' energy, so that a parabolic band's current would be carried at that energy.", "For the coupling and the range of masses, a band is taken as a parabola in each direction, which understates α and the polaron's mass where it flattens further out. Where it doesn't reach the phonons' energy, the parabola is fitted where it comes nearest to that, and is rough. In the coupling, a split-off band counts by its Boltzmann factor at 300 K, or is left out if it's over 0.04 eV away and flat in some direction. A polaron's mass is the conductivity mass times the factor that Feynman's whole solution gives for the ellipsoid that best fits its band."]}, "run_times": {"this_property": ["r²SCAN DFPT Γ-point phonons, permittivity and Born charges with their ground state (34 atoms, 3×3×3 k-mesh, further k-points of its own for the field's response): 8 s on one H100 GPU.", "r²SCAN single point with band energies, 2 runs (34 atoms, 3×3×3 k-mesh, bands at 105 k-points): 41 to 42 s each on 16 vCPUs (AMD EPYC).", "Together these used 22 vCPU-minutes and 8 s of an H100."]}}